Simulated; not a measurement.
{"title": "Selective deposition: binding and first reactions of Ru(tmm)(CO)₃ [tricarbonyl(trimethylenemethane)ruthenium] on bare amorphous Al₂O₃", "notation": "A star marks what is bound to the surface. tmm is trimethylenemethane and CO is carbonyl.", "series": [{"series": "Selective deposition: Ru(tmm)(CO)₃ [tricarbonyl(trimethylenemethane)ruthenium] on each surface", "what_changes": "the surface"}, {"series": "Selective deposition: each precursor on bare amorphous Al₂O₃", "what_changes": "the precursor"}], "method": {"slab": "The slab was cut from a glass that the learned potential PET-MAD-S 1.6 quenched from the melt, and that r²SCAN+rVV10 relaxed to zero stress. Its lower part is held, and carries three split water molecules. That potential placed the water, and annealed the slab, and r²SCAN+rVV10 then chose among several forms. For this record DFT relaxed all but the 52 held atoms of the slab's 99 (Al₃₆H₆O₅₇), in a periodic cell of 10.36 by 10.70 Å at 90° (1.11 nm²) that is 30 Å high.", "dft": "Plane-wave PAW DFT, with a cutoff of 540 eV (around which the plane waves fade out), the Γ point alone, Gaussian smearing of 0.01 eV and a dipole correction. Each gas is one molecule in a box, at the same cutoff. Structures were converged on r²SCAN+rVV10's own forces, to 0.03 eV/Å unless a doubt says otherwise, by our optimiser, in which a learned potential only chooses the next point. Each energy is then a single point with a search for lower electronic states, magnetic ones included. The values in HSE06-D3(BJ), optB88-vdW, rev-vdW-DF2 and ωB97M-V are such single points on r²SCAN+rVV10's structures, and not those methods' own minima or saddles.", "search_for_poses": "Poses of the whole molecule were proposed by the learned potential PET-MAD-S 1.6.0 and another learned potential, from 240 starts and by brief heating. DFT relaxed 7 of the lowest. The bound state is the lowest that stayed whole, of those and of the reactions' own starts, and a lower one may exist.", "search_for_reactions": "The sorts of reaction were chosen by rule, from the molecule's groups and the face's sites. Each was searched with the potential PET-MAD (PET-MAD-S 1.6, learned from r²SCAN without spin), with D3(BJ) added, from many docked starts at a few sites of each kind and from the lowest poses, by climbing from half-made bonds and by driving them. A second search with a learned potential proposed further paths. DFT followed the likeliest paths of the likeliest sorts, going by their tops and by how firmly their products are held. A product is its own path's, and a lower one may lie at another site. A saddle has a negative curvature in DFT, and was followed down on both sides. No barrier was searched for between the gas, the bound state and a path's own start. A lower path, or another reaction altogether, may exist.", "warnings": "The optimiser's points go through the program's interface for dynamics, which can warn of a trajectory's energy whenever the search jumps to an unrelated structure. A real change of electronic state at a given structure shows against its single point, and is then listed as a doubt.", "states": "All of these are r²SCAN+rVV10's, unless a key names another method. An atom's number is its place in the cell, and a bonded neighbour is any atom within about 1.3 times the sum of the covalent radii, which at a saddle can be a mere contact. Energies count from the surface before the step, with any arriving gas far away. An imaginary wavenumber is from DFT's curvature along a direction that the optimiser's model gave, so its size is a lower limit. A slab's gap and edges are those of the whole thin slab at its k-points, surface states and underside included, so they aren't the material's own. Where a molecule has no bound empty level, its LUMO is a state of its box. The dipole is the whole cell's, and is positive where its positive end is on top. Lists of vibrations hold the other atoms still, and so can give a smaller imaginary one. Positions are those of the molecule and the atoms that hold it, with the vacuum along +z."}, "known_errors": ["This method's transition states missed our check against measurements: r²SCAN+rVV10 put 18 of 19, mostly of small molecules on silicon and metals, lower against the gas than experiments do, and was off by 0.38 eV on average (76% of their mean size, or 3.7 decades in a rate at 250 °C), and rev-vdW-DF2 by 0.30 eV (59%). A second check judged r²SCAN+rVV10's mean errors by pass marks that we fixed beforehand. Its measurements are mostly of small molecules, and its desorptions mostly of weakly bound ones, near 200 K. The 55 free-energy barriers to desorption from metals were 22% off, mostly too high, which passes, but is no better than guessing one value for all (rev-vdW-DF2 was 30% off, mostly too low, and misses). Without Au and Ag r²SCAN+rVV10's error is 32%, which would miss. The 31 on bare oxides and graphite were 18% off, which passes (rev-vdW-DF2 was 29% off, and misses). The 20 prefactors of desorption were 1.5 decades off, mostly too high, which only just passes, but is no better than guessing one value for all. The 16 free-energy barriers to a first reaction on metals were 26% off, mostly too low, which misses (rev-vdW-DF2 was 26% off, mostly too low, and misses). The 14 free-energy barriers to a layer's decomposition on metals were 51% off, mostly too high, which misses, and is no better than guessing one value for all (rev-vdW-DF2 was 50% off, and misses). The worst was four times too high, in a perfect layer that left its fragments no free site, and 3 more layers gave no value. The 10 chances that a precursor reacts at a collision were 4.2 decades off, too high in 8, which misses, and is no better than guessing one value for all (rev-vdW-DF2 was 4.0 decades off, too high in 8, and misses). About half of those references are our estimates from the dose that saturates a face, whereas the calculation is for its best site. The 12 chances that H₂ or CH₄ reacts at a collision with a metal were 1.6 decades off, too high in 12, which passes (rev-vdW-DF2 was 1.0 decades off, too high in 10, and passes). The 43 full layers' densities were 27% off, which misses. On metals the outcome was right for 42 of 43 molecules that react on heating, and 18 of 27 that leave whole, which misses. Another 5 of its slowest cases hadn't ended. No rate was checked for a precursor of Mo, Ru or Hf, on a native oxide, or for any precursor on a layer.", "In r²SCAN+rVV10, 39 bound states moved by 0.02 eV on average (1% of the binding), and by 0.2 eV at most. The tops of 34 fastest reactions moved by 0.11 eV (11% of the barrier): four were lower by 0.1 to 0.5 eV, and three were higher, the worst by 0.8 and 1.2 eV. Once a slower reaction's top fell by 0.5 eV, which made it the fastest. Both searches share their potentials and their rules for sites, so they can miss the same path.", "Outside the rates, energies are electronic ones, extrapolated to no smearing, with no zero-point, thermal or entropy terms and no spin–orbit coupling. They hold for this slab and coverage, and the slab's size wasn't varied for this case.", "The face is one ideal slab, without steps, defects or impurities other than any that its description names, and it carries one such molecule in each cell.", "These are calculated steps on ideal slabs, and no forecast of whether or where a film grows, even where the methods agree. A rule that we built on such steps called 22 of 50 published cases of selective deposition rightly (44%), where always saying “no selectivity” gets 25."], "doubts": ["This is one patch of 1.1 nm² of one glass, whose sites differ from each other and from other patches'.", "Some of these results are doubtful; see the notes after them."], "binding": {"value": {"quantity": "adsorption energy, which is negative where it binds. With its sign turned it's the barrier to desorption, if none lies in the way of adsorption", "eV": {"r²SCAN+rVV10": -1.39, "HSE06-D3(BJ)": -1.43, "optB88-vdW": -1.42, "rev-vdW-DF2": -1.17, "ωB97M-V": -1.36}, "agreement": "The slab's 5 methods with dispersion agree on the sign, and span 0.26 eV, or 19% of r²SCAN+rVV10's value."}, "relaxed_poses_above_the_lowest_in_r²SCAN+rVV10_eV": "0.00, 0.00, 0.02, 0.17 (it reacted), 0.33, 0.33, 0.58. These are the relaxations' own energies, before any search for a lower magnetic state.", "held_by": "1 bond between its C and the face's Al and 1 bond between its Ru and the face's O", "shortest_distances_Å": {"its C to the face's Al": 2.02, "its Ru to the face's O": 2.17}, "its_most_stretched_bond": "Ru–C, by 53%", "states": {"the surface alone": {"bonded_neighbours_Å": {"O71": "Al88 1.67, Al89 1.77", "Al88": "O71 1.67, O82 1.67, O61 1.76"}, "bader_charges_e": {"O71": -1.68, "Al88": 2.54}, "gap_eV": {"r²SCAN+rVV10": 4.33, "HSE06-D3(BJ)": 5.39}, "band_edges_from_the_vacuum_eV": {"r²SCAN+rVV10": {"highest_filled": -7.2, "lowest_empty": -2.87}, "HSE06-D3(BJ)": {"highest_filled": -8.03, "lowest_empty": -2.64}}, "dipole_e_Å": -0.65}, "the free molecule": {"bonded_neighbours_Å": {"Ru100": "C113 1.91, C111 1.91, C115 1.91, C102 2.08, C101 2.24, C104 2.24, C103 2.24", "C104": "H110 1.08, H109 1.08, C102 1.43, Ru100 2.24"}, "bader_charges_e": {"Ru100": 0.9, "C104": -0.15}, "homo_lumo_gap_eV": {"r²SCAN+rVV10": 5.03, "HSE06-D3(BJ)": 5.85}}, "the bound molecule": {"bonded_neighbours_Å": {"O71": "Al88 1.77, Al89 1.83, Ru100 2.17", "Al88": "O82 1.72, O71 1.77, O61 1.80, C104 2.02", "Ru100": "C111 1.85, C113 1.92, C115 1.93, C101 2.24, C103 2.27, C102 2.41, O71 2.17", "C104": "H110 1.09, H109 1.09, C102 1.44, Al88 2.02"}, "bader_charges_e": {"O71": -1.56, "Al88": 2.54, "Ru100": 1.06, "C104": -0.52, "sum over the atoms from the gas": -0.11}, "gap_eV": {"r²SCAN+rVV10": 3.43, "HSE06-D3(BJ)": 4.33}, "dipole_e_Å": -0.12}}, "vibrations": {"method": "r²SCAN+rVV10, harmonic, with imaginary wavenumbers written as negative", "moving_atoms": "C7H6O4Ru", "zero_point_energy_less_the_reactants_eV": 0.01, "wavenumbers_per_cm": [3186, 3180, 3139, 3104, 3097, 3062, 2126, 2059, 2041, 1508, 1479, 1473, 1370, 1357, 1073, 1062, 1005, 983, 939, 912, 873, 833, 797, 691, 676, 666, 620, 607, 559, 553, 515, 507, 490, 463, 455, 442, 434, 430, 409, 336, 326, 310, 174, 140, 116, 111, 104, 99, 93, 81, 70, 42, 40, 23]}, "positions_Å": "O61 11.07 5.57 14.79; O71 8.77 6.77 16.19; O82 11.46 8.13 15.46; Al88 10.54 6.79 16.00; Al89 7.72 5.71 15.12; Ru100 7.95 7.21 18.14; C101 9.05 5.49 19.04; C102 10.13 6.38 18.74; C103 9.91 7.74 19.14; C104 11.16 6.07 17.79; H105 9.07 4.52 18.55; H106 8.69 5.46 20.06; H107 10.57 8.49 18.72; H108 9.62 7.94 20.17; H109 12.09 6.61 17.99; H110 11.33 5.00 17.66; C111 7.26 7.54 19.83; O112 6.84 7.74 20.87; C113 6.27 6.38 17.73; O114 5.21 5.95 17.68; C115 7.48 9.01 17.60; O116 7.20 10.10 17.44"}, "reactions": [{"sort": "loss of its CO to the gas", "equation": "Ru(tmm)(CO)₃ → Ru(tmm)(CO)₂* + CO", "reacting_bonds": {"where_the_path's_search_began": "at an O atom bonded to two Al", "bonds_to_form": ["Ru100–O71"], "bonds_to_break": ["Ru100–C115"]}, "outcome": "Two saddles were found on the path.", "values": [{"quantity": "barrier, from the bound molecule to the highest saddle", "eV": {"r²SCAN+rVV10": 1.41, "HSE06-D3(BJ)": 1.32, "optB88-vdW": 1.3, "rev-vdW-DF2": 1.36, "ωB97M-V": 1.19}, "agreement": "The slab's 5 methods with dispersion span 0.22 eV, or 16% of r²SCAN+rVV10's value."}, {"quantity": "energy of the highest saddle, from the reactants apart", "eV": {"r²SCAN+rVV10": 0.02, "HSE06-D3(BJ)": -0.11, "optB88-vdW": -0.12, "rev-vdW-DF2": 0.2, "ωB97M-V": -0.17}, "agreement": "The slab's 5 methods with dispersion disagree on the sign, and span 0.37 eV."}, {"quantity": "reaction energy with all the products on the surface, from the reactants apart", "eV": {"r²SCAN+rVV10": -0.05, "HSE06-D3(BJ)": -0.18, "optB88-vdW": -0.17, "rev-vdW-DF2": 0.15, "ωB97M-V": -0.21}, "agreement": "The slab's 5 methods with dispersion disagree on the sign, and span 0.36 eV, about a value near zero."}, {"quantity": "reaction energy with the by-product in the gas, from the reactants apart", "eV": {"r²SCAN+rVV10": 0.19, "HSE06-D3(BJ)": 0.04, "optB88-vdW": 0.07, "rev-vdW-DF2": 0.33, "ωB97M-V": -0.04}, "agreement": "The slab's 5 methods with dispersion disagree on the sign, and span 0.37 eV, or 195% of r²SCAN+rVV10's value."}, {"quantity": "desorption energy of the by-product, which includes the surface's relaxation afterwards, with no barrier searched for", "eV": {"r²SCAN+rVV10": 0.24, "HSE06-D3(BJ)": 0.22, "optB88-vdW": 0.24, "rev-vdW-DF2": 0.18, "ωB97M-V": 0.17}, "agreement": "The slab's 5 methods with dispersion agree on the sign, and span 0.07 eV, or 29% of r²SCAN+rVV10's value."}], "states": [{"state": "the path's start", "is": "a minimum", "energy_eV": -0.75, "lengths_Å": {"Ru100–O71": 3.37, "Ru100–C115": 1.95}, "bonded_neighbours_Å": {"O71": "Al88 1.69, Al89 1.77", "Ru100": "C111 1.87, C115 1.95, C113 1.95, C102 2.08, C101 2.24, C103 2.25, C104 2.39", "C115": "O116 1.14, Ru100 1.95"}, "bader_charges_e": {"O71": -1.66, "Ru100": 0.9, "C115": 1.07, "sum over the atoms from the gas": -0.02}, "gap_eV": {"r²SCAN+rVV10": 3.68, "HSE06-D3(BJ)": 4.82}, "dipole_e_Å": 0.06, "other_bonds_since_the_reactants": "Al88–C104 formed"}, {"state": "saddle 1", "is": "a saddle", "energy_eV": -0.47, "lengths_Å": {"Ru100–O71": 2.83, "Ru100–C115": 1.94}, "angles_deg": {"C115–Ru100–O71": 66}, "imaginary_wavenumber_per_cm": 83, "bonded_neighbours_Å": {"O71": "Al88 1.72, Al89 1.79", "Ru100": "C111 1.83, C113 1.93, C115 1.94, C102 2.15, C101 2.24, C103 2.24", "C115": "O116 1.14, Ru100 1.94"}, "bader_charges_e": {"O71": -1.62, "Ru100": 0.96, "C115": 1.08}, "gap_eV": {"r²SCAN+rVV10": 2.74, "HSE06-D3(BJ)": 3.66}, "dipole_e_Å": 0.09, "other_bonds_since_the_reactants": "Al88–C104 formed, and Ru100–C104 parted"}, {"state": "intermediate 1", "is": "a minimum", "energy_eV": -1.39, "lengths_Å": {"Ru100–O71": 2.17, "Ru100–C115": 1.93}, "bonded_neighbours_Å": {"O71": "Al88 1.77, Al89 1.83, Ru100 2.17", "Ru100": "C111 1.85, C113 1.92, C115 1.93, C101 2.24, C103 2.27, C102 2.41, O71 2.17", "C115": "O116 1.14, Ru100 1.93"}, "bader_charges_e": {"O71": -1.56, "Ru100": 1.06, "C115": 1.06}, "gap_eV": {"r²SCAN+rVV10": 3.43, "HSE06-D3(BJ)": 4.33}, "dipole_e_Å": -0.12, "other_bonds_since_the_reactants": "Al88–C104 formed, and Ru100–C104 parted"}, {"state": "saddle 2", "is": "a saddle", "energy_eV": 0.02, "lengths_Å": {"Ru100–O71": 2.08, "Ru100–C115": 3.34}, "angles_deg": {"C115–Ru100–O71": 106}, "imaginary_wavenumber_per_cm": 45, "bonded_neighbours_Å": {"O71": "Al88 1.78, Al89 1.83, Ru100 2.08", "Ru100": "C111 1.84, C113 1.88, C101 2.11, C103 2.34, C102 2.36, O71 2.08", "C115": "O116 1.13"}, "bader_charges_e": {"O71": -1.55, "Ru100": 0.97, "C115": 1.2}, "gap_eV": {"r²SCAN+rVV10": 2.64, "HSE06-D3(BJ)": 3.53}, "dipole_e_Å": -0.25, "other_bonds_since_the_reactants": "Al88–C104 formed, and Ru100–C104 parted"}, {"state": "the path's end", "is": "a minimum", "energy_eV": -0.05, "lengths_Å": {"Ru100–O71": 2.07, "Ru100–C115": 4.71}, "bonded_neighbours_Å": {"O71": "Al88 1.78, Al89 1.83, Ru100 2.07", "Ru100": "C111 1.84, C113 1.86, C101 2.10, C102 2.35, C103 2.39, O71 2.07", "C115": "O116 1.13, Al73 2.48"}, "bader_charges_e": {"O71": -1.54, "Ru100": 0.97, "C115": 1.16}, "gap_eV": {"r²SCAN+rVV10": 2.59, "HSE06-D3(BJ)": 3.5}, "dipole_e_Å": -0.12, "other_bonds_since_the_reactants": "Al73–C115 and Al88–C104 formed, and Ru100–C104 parted"}, {"state": "the surface after the step", "is": "a minimum", "lengths_Å": {"Ru100–O71": 2.08}, "bonded_neighbours_Å": {"O71": "Al88 1.78, Al89 1.83, Ru100 2.08", "Ru100": "C111 1.84, C113 1.87, C101 2.10, C102 2.36, C103 2.39, O71 2.08"}, "bader_charges_e": {"O71": -1.55, "Ru100": 0.97}, "gap_eV": {"r²SCAN+rVV10": 2.62, "HSE06-D3(BJ)": 3.51}, "band_edges_from_the_vacuum_eV": {"r²SCAN+rVV10": {"highest_filled": -6.1, "lowest_empty": -3.48}, "HSE06-D3(BJ)": {"highest_filled": -6.58, "lowest_empty": -3.06}}, "dipole_e_Å": -0.25, "other_bonds_since_the_reactants": "Al88–C104 formed, and Ru100–C104 parted"}, {"state": "the leaving gas", "is": "a molecule of CO", "bonded_neighbours_Å": {"C115": "O116 1.13"}, "bader_charges_e": {"C115": 1.21}, "homo_lumo_gap_eV": {"r²SCAN+rVV10": 7.82, "HSE06-D3(BJ)": 9.19}}], "vibrations_at_its_top": {"method": "r²SCAN+rVV10, harmonic, with imaginary wavenumbers written as negative", "moving_atoms": "C7H6O4Ru", "zero_point_energy_less_the_reactants_eV": -0.06, "wavenumbers_per_cm": [3200, 3166, 3130, 3103, 3087, 3058, 2174, 2068, 2006, 1521, 1474, 1465, 1391, 1339, 1089, 1054, 1049, 977, 945, 903, 865, 830, 797, 678, 674, 663, 635, 601, 577, 549, 537, 513, 497, 469, 449, 408, 367, 323, 262, 169, 158, 136, 118, 107, 98, 95, 82, 73, 52, 45, 39, 33, 13, -56]}, "positions_Å": {"saddle 2": "O71 8.77 6.76 16.15; Al88 10.54 6.83 15.98; Al89 7.70 5.70 15.10; Ru100 7.90 7.11 18.01; C101 9.14 6.00 19.29; C102 10.13 6.92 18.74; C103 9.76 8.28 18.82; C104 11.18 6.46 17.86; H105 9.26 4.96 19.00; H106 8.87 6.13 20.33; H107 10.31 9.00 18.22; H108 9.32 8.67 19.73; H109 12.08 7.08 17.94; H110 11.42 5.40 17.99; C111 7.06 7.77 19.50; O112 6.54 8.20 20.44; C113 6.43 5.94 17.88; O114 5.52 5.25 17.99; C115 5.39 9.24 17.44; O116 5.53 10.33 17.69", "the surface after the step": "O71 8.76 6.81 16.10; Al88 10.53 6.83 15.98; Al89 7.70 5.71 15.09; Ru100 7.98 7.87 17.72; C101 8.98 6.95 19.32; C102 10.13 7.48 18.60; C103 10.07 8.85 18.34; C104 11.07 6.61 17.90; H105 8.88 5.87 19.33; H106 8.73 7.41 20.27; H107 10.75 9.29 17.61; H108 9.66 9.53 19.08; H109 12.09 6.99 17.96; H110 11.02 5.57 18.25; C111 7.27 9.10 18.88; O112 6.82 9.88 19.60; C113 6.33 6.99 17.75; O114 5.32 6.47 17.89"}}, {"sort": "a reaction in which its C bonds to the face's O", "equation": "Ru(tmm)(CO)₃ → RuC₇H₆O₃*, with new covalent bonds", "reacting_bonds": {"where_the_path's_search_began": "as in a pose that reacted while it was relaxed", "bonds_to_form": ["C111–O71"], "pairs_that_the_search_drew_together": ["Ru100–Al88", "C101–Al88", "O112–Al89"]}, "outcome": "One saddle was found on the path.", "values": [{"quantity": "barrier, from the bound molecule to the highest saddle", "eV": {"r²SCAN+rVV10": 0.71, "HSE06-D3(BJ)": 0.64, "optB88-vdW": 0.74, "rev-vdW-DF2": 0.66, "ωB97M-V": 0.68}, "agreement": "The slab's 5 methods with dispersion span 0.10 eV, or 14% of r²SCAN+rVV10's value."}, {"quantity": "energy of the highest saddle, from the reactants apart", "eV": {"r²SCAN+rVV10": -0.67, "HSE06-D3(BJ)": -0.79, "optB88-vdW": -0.68, "rev-vdW-DF2": -0.51, "ωB97M-V": -0.68}, "agreement": "The slab's 5 methods with dispersion agree on the sign, and span 0.28 eV, or 42% of r²SCAN+rVV10's value."}, {"quantity": "reaction energy with all the products on the surface, from the reactants apart", "eV": {"r²SCAN+rVV10": -1.21, "HSE06-D3(BJ)": -1.39, "optB88-vdW": -1.04, "rev-vdW-DF2": -0.94, "ωB97M-V": -1.21}, "agreement": "The slab's 5 methods with dispersion agree on the sign, and span 0.45 eV, or 37% of r²SCAN+rVV10's value."}], "states": [{"state": "the saddle", "is": "a saddle", "energy_eV": -0.67, "lengths_Å": {"C111–O71": 1.89, "Ru100–Al88": 2.88, "C101–Al88": 2.19, "O112–Al89": 3.34}, "imaginary_wavenumber_per_cm": 95, "bonded_neighbours_Å": {"O71": "Al88 1.74, Al89 1.82", "Al88": "O82 1.70, O71 1.74, O61 1.80, C101 2.19", "Al89": "O90 1.80, O56 1.81, O71 1.82, O78 1.87, O81 1.94", "Ru100": "C115 1.86, C113 1.93, C111 2.01, C102 2.07, C103 2.25, C104 2.27, C101 2.35", "C101": "H105 1.09, H106 1.09, C102 1.46, Al88 2.19, Ru100 2.35", "C111": "O112 1.16, Ru100 2.01", "O112": "C111 1.16"}, "bader_charges_e": {"O71": -1.5, "Al88": 2.54, "Al89": 2.6, "Ru100": 0.86, "C101": -0.55, "C111": 1.14, "O112": -1.22, "sum over the atoms from the gas": -0.18}, "gap_eV": {"r²SCAN+rVV10": 4.03, "HSE06-D3(BJ)": 4.89}, "dipole_e_Å": -0.23}, {"state": "the path's end", "is": "a minimum", "energy_eV": -1.21, "lengths_Å": {"C111–O71": 1.38, "Ru100–Al88": 2.81, "C101–Al88": 2.19, "O112–Al89": 2.01}, "bonded_neighbours_Å": {"O71": "C111 1.38, Al88 1.80, Al89 1.99", "Al88": "O82 1.68, O61 1.79, O71 1.80, C101 2.19", "Al89": "O90 1.80, O78 1.87, O81 1.88, O56 1.88, O71 1.99, O112 2.01, C111 2.42", "Ru100": "C115 1.87, C113 1.91, C111 2.03, C102 2.07, C103 2.24, C104 2.31, C101 2.33", "C101": "H105 1.09, H106 1.09, C102 1.47, Al88 2.19, Ru100 2.33", "C111": "O112 1.24, O71 1.38, Ru100 2.03, Al89 2.42", "O112": "C111 1.24, Al89 2.01"}, "bader_charges_e": {"O71": -1.44, "Al88": 2.54, "Al89": 2.6, "Ru100": 0.81, "C101": -0.59, "C111": 1.28, "O112": -1.31, "sum over the atoms from the gas": -0.26}, "gap_eV": {"r²SCAN+rVV10": 3.82, "HSE06-D3(BJ)": 4.53}, "dipole_e_Å": -0.39, "other_bonds_since_the_reactants": "Al89–C111 formed"}]}], "rates": {"about": "Rates are by transition-state theory, from each named method's energies on r²SCAN+rVV10's structures, with a value for each temperature. The spread is the range of the methods' logarithms. rev-vdW-DF2 and optB88-vdW are close kin, so their agreement shows little. Gases are ideal, with their translation, rigid rotation, symmetry number and spin. Calculated vibrations are r²SCAN+rVV10's harmonic ones, of the whole molecule and of the surface's light atoms that it engages. A small imaginary one counts as real, and any under 50 cm⁻¹ is raised to that. Estimated vibrations come from a rule of ours, which turns a gas's rigid motions into soft vibrations and is fitted to calculated ones, so their prefactors are only typical ones. On 919 calculated states, most of them outside that fit, it misses the free energy's thermal part by 12% on average (about 13-fold in a rate at 280 °C), and by far more with bulky ligands, so it's shifted to match a like calculated state where there is one. Every site is taken to cover 0.2 nm², to match the calculated one, to ignore its neighbours and to trap each molecule that strikes it while it's empty. Desorption follows from that by detailed balance. “At once” marks a constant over kT/h, about 10¹³ s⁻¹, where this theory fails and no spread is given. A reaction's rate is how fast an unreacted site is converted for good, if that were its only reaction. A product can fall back until its by-product leaves, or until a further step uses it up, which is assumed to take a second. Only the time that a site spends unreacted is counted, so a rate can exceed that step's. The rate includes the wait for a molecule, so it can't exceed the collisions, and methods that all reach that limit may still differ on the barrier. Tunnelling, other conformers and a weakly bound molecule's free gliding are left out, so the spread isn't the whole error. These are single steps on an ideal face, and not rates of growth.", "celsius": [150, 250, 350, 450], "gas_pressure_Pa": 10, "log10_collisions_with_a_site_per_second": [4.2, 4.2, 4.1, 4.1], "the_whole_molecule": {"vibrations": "calculated", "entropy_of_adsorption_J_per_mol_K_at_250_C_and_1_bar": -195, "desorption": {"log10_prefactor_per_second_at_250_C": 18.1, "arrhenius_activation_energy_eV_at_250_C": {"r²SCAN+rVV10": 1.3, "rev-vdW-DF2": 1.07, "optB88-vdW": 1.33, "HSE06-D3(BJ)": 1.34, "ωB97M-V": 1.26}, "log10_rate_constant_per_second": {"r²SCAN+rVV10": [2.7, 5.7, 7.6, 9.1], "rev-vdW-DF2": [5.3, 7.8, 9.4, 10.6], "optB88-vdW": [2.3, 5.3, 7.4, 8.8], "HSE06-D3(BJ)": [2.2, 5.2, 7.3, 8.8], "ωB97M-V": [3.0, 6.0, 7.9, 9.3], "spread": [3.1, 2.6, 2.1, 1.8]}}, "log10_share_of_sites_taken_if_it_did_not_react": {"r²SCAN+rVV10": [0.0, -1.5, -3.5, -5.0], "rev-vdW-DF2": [-1.1, -3.6, -5.3, -6.5], "optB88-vdW": [0.0, -1.2, -3.2, -4.7], "HSE06-D3(BJ)": [0.0, -1.1, -3.2, -4.7], "ωB97M-V": [0.0, -1.8, -3.8, -5.2], "spread": [1.1, 2.5, 2.1, 1.8]}}, "reactions": [{"equation": "Ru(tmm)(CO)₃ → Ru(tmm)(CO)₂* + CO", "vibrations": "calculated", "over_its_transition_state_from_the_bound_molecule": {"log10_prefactor_per_second_at_250_C": 14.7, "arrhenius_activation_energy_eV_at_250_C": {"r²SCAN+rVV10": 1.4, "rev-vdW-DF2": 1.35, "optB88-vdW": 1.29, "HSE06-D3(BJ)": 1.3, "ωB97M-V": 1.18}, "log10_rate_constant_per_second": {"r²SCAN+rVV10": [-1.9, 1.3, 3.5, 5.0], "rev-vdW-DF2": [-1.4, 1.7, 3.8, 5.3], "optB88-vdW": [-0.6, 2.3, 4.3, 5.8], "HSE06-D3(BJ)": [-0.8, 2.2, 4.2, 5.6], "ωB97M-V": [0.7, 3.4, 5.2, 6.5], "spread": [2.6, 2.1, 1.7, 1.5]}}, "log10_reverse_rate_constant_per_second": {"r²SCAN+rVV10": [12.5, 12.6, 12.7, 12.8], "rev-vdW-DF2": [12.7, 12.8, 12.9, 13.0], "optB88-vdW": [12.7, 12.8, 12.9, 12.9], "HSE06-D3(BJ)": [12.5, 12.7, 12.8, 12.8], "ωB97M-V": [12.8, 12.9, 12.9, 13.0], "spread": [0.3, 0.3, 0.2, 0.2]}, "desorption_of_its_by_product": "at once", "log10_chance_that_a_colliding_molecule_reacts_before_it_leaves": {"r²SCAN+rVV10": [-4.6, -4.4, -4.2, -4.1], "rev-vdW-DF2": [-6.7, -6.1, -5.7, -5.3], "optB88-vdW": [-3.0, -3.1, -3.1, -3.1], "HSE06-D3(BJ)": [-3.0, -3.1, -3.1, -3.1], "ωB97M-V": [-2.4, -2.6, -2.7, -2.8], "spread": [4.3, 3.5, 3.0, 2.5]}, "log10_rate_per_site_per_second_if_it_were_the_only_reaction": {"r²SCAN+rVV10": [-2.0, -0.3, -0.1, 0.0], "rev-vdW-DF2": [-2.5, -1.9, -1.5, -1.2], "optB88-vdW": [-0.7, 1.1, 1.0, 1.0], "HSE06-D3(BJ)": [-0.9, 1.0, 1.0, 1.0], "ωB97M-V": [0.7, 1.6, 1.4, 1.3], "spread": [3.2, 3.5, 2.9, 2.5]}}, {"equation": "Ru(tmm)(CO)₃ → RuC₇H₆O₃*, with new covalent bonds", "note": "By r²SCAN+rVV10 at 150 °C its product mostly falls back, so its rate rests on the assumed further step, and would be higher if that is quicker.", "vibrations": "calculated and estimated", "over_its_transition_state_from_the_bound_molecule": {"log10_prefactor_per_second_at_250_C": 12.6, "log10_rate_constant_per_second": {"r²SCAN+rVV10": [4.0, 5.7, 6.8, 7.6], "rev-vdW-DF2": [4.7, 6.2, 7.2, 8.0], "optB88-vdW": [3.7, 5.4, 6.5, 7.4], "HSE06-D3(BJ)": [4.9, 6.3, 7.4, 8.1], "ωB97M-V": [4.4, 6.0, 7.0, 7.8], "spread": [1.2, 0.9, 0.9, 0.7]}}, "log10_rate_per_site_per_second_if_it_were_the_only_reaction": {"r²SCAN+rVV10": [-2.1, -3.3, -5.1, -6.4], "rev-vdW-DF2": [-3.8, -5.9, -7.3, -8.3], "optB88-vdW": [-4.6, -5.0, -6.5, -7.6], "HSE06-D3(BJ)": [-0.5, -1.6, -3.7, -5.2], "ωB97M-V": [-1.8, -3.3, -5.1, -6.4], "spread": [4.1, 4.3, 3.6, 3.1]}}]}, "notes_on_the_results": {"doubts": ["The bound molecule has a bond far longer than in the gas (Ru–C, by 53%), so it's only loosely called whole. Its binding, and the barriers that count from it, are those of a molecule that has already opened or partly come apart."]}, "run_times": ["placing of the adsorbate's starts, by geometry alone: 3 s on 4 vCPUs (Intel Xeon).", "relaxations with a learned potential, and not DFT, 2 runs (116 atoms): 2 to 43 s each on one shared H100.", "anneals by molecular dynamics, and relaxations with a learned potential, and not DFT, 3 runs (114 to 116 atoms): 50 to 88 s each on one shared H100.", "search for poses with the learned potential PET-MAD-S 1.6.0 and D3 (116 atoms): 1,438 s on 16 vCPUs (AMD EPYC).", "r²SCAN+rVV10 relaxation, with the learned potential PET-MAD choosing the steps, 12 runs (99 to 116 atoms): 47 to 299 s each on 16 vCPUs (AMD EPYC, Intel Xeon).", "r²SCAN+rVV10 single point, with a search for lower electronic states, 14 runs (99 to 116 atoms): 52 to 239 s each on 16 vCPUs (AMD EPYC, Intel Xeon).", "r²SCAN+rVV10 relaxation of a molecule in the DFT code, with the learned potential PET-MAD choosing the steps, 2 runs (2 to 17 atoms): 17 to 42 s each on 8 vCPUs (AMD EPYC).", "r²SCAN+rVV10 single point of a molecule in the DFT code, with a search for lower electronic states, 2 runs (2 to 17 atoms): 17 to 45 s each on 8 vCPUs (AMD EPYC).", "search for the step's paths with the learned potential PET-MAD and D3(BJ) (116 atoms): 6,871 s on 16 vCPUs (AMD EPYC).", "first guesses at the step's saddles with the learned potential PET-MAD and D3(BJ) (116 atoms): 468 s on 16 vCPUs (AMD EPYC).", "searches for saddles and their ends with a learned potential, and not DFT, 3 runs (116 atoms): 36 to 355 s each on one shared H100.", "turning groups about their bonds, with no energies: 3 s on 4 vCPUs (Intel Xeon).", "checks of the proposed structures with the learned potential PET-MAD and D3(BJ) (116 atoms): 347 s on 8 vCPUs (AMD EPYC).", "r²SCAN+rVV10 search for saddles and their ends in the DFT code, with the learned potential PET-MAD choosing the steps, 2 runs (116 atoms): 558 to 1,416 s each on 32 vCPUs (AMD EPYC).", "r²SCAN+rVV10 search for saddles and their ends in the DFT code, with the learned potential PET-MAD choosing the steps, 2 runs (116 atoms): 753 to 1,590 s each on 16 vCPUs (AMD EPYC, Intel Xeon).", "rev-vdW-DF2 single point of a molecule in the DFT code, with a search for lower electronic states, 2 runs (2 to 17 atoms): 14 to 36 s each on 8 vCPUs (AMD EPYC).", "optB88-vdW single point of a molecule in the DFT code, with a search for lower electronic states, 2 runs (2 to 17 atoms): 14 to 38 s each on 8 vCPUs (AMD EPYC).", "HSE06-D3(BJ) single point of a molecule in the DFT code, with a search for lower electronic states (17 atoms): 16 s on one H200.", "ωB97M-V single point of a molecule in the DFT code, with a search for lower electronic states (17 atoms): 24 s on one H200.", "HSE06-D3(BJ) single point of a molecule in the DFT code, with a search for lower electronic states (2 atoms): 12 s on 8 vCPUs (AMD EPYC).", "ωB97M-V single point of a molecule in the DFT code, with a search for lower electronic states (2 atoms): 33 s on 8 vCPUs (AMD EPYC).", "rev-vdW-DF2 single point, with a search for lower electronic states, 2 runs (99 to 116 atoms): 49 to 107 s each on 16 vCPUs (Intel Xeon).", "optB88-vdW single point, with a search for lower electronic states, 2 runs (99 to 116 atoms): 63 to 67 s each on 16 vCPUs (Intel Xeon).", "HSE06-D3(BJ) single point, with a search for lower electronic states, 2 runs (99 to 116 atoms): 168 to 278 s each on 16 vCPUs (AMD EPYC, Intel Xeon).", "ωB97M-V single point, with a search for lower electronic states, 2 runs (99 to 116 atoms): 350 to 632 s each on 16 vCPUs (AMD EPYC).", "rev-vdW-DF2 single points on 6 structures in the DFT code, with a search for lower electronic states (116 atoms): 773 s on 16 vCPUs (AMD EPYC).", "optB88-vdW single points on 6 structures in the DFT code, with a search for lower electronic states (116 atoms): 209 s on 16 vCPUs (AMD EPYC).", "HSE06-D3(BJ) single points on 6 structures in the DFT code, with a search for lower electronic states (116 atoms): 2,376 s on 16 vCPUs (Intel Xeon).", "ωB97M-V single points on 6 structures in the DFT code, with a search for lower electronic states (116 atoms): 3,944 s on 16 vCPUs (AMD EPYC).", "rev-vdW-DF2 single points on 3 structures in the DFT code, with a search for lower electronic states (116 atoms): 345 s on 16 vCPUs (AMD EPYC).", "optB88-vdW single points on 3 structures in the DFT code, with a search for lower electronic states (116 atoms): 695 s on 16 vCPUs (Intel Xeon).", "HSE06-D3(BJ) single points on 3 structures in the DFT code, with a search for lower electronic states (116 atoms): 3,031 s on 16 vCPUs (Intel Xeon).", "ωB97M-V single points on 3 structures in the DFT code, with a search for lower electronic states (116 atoms): 5,683 s on 16 vCPUs (Intel Xeon).", "r²SCAN+rVV10 force constants by finite differences in the DFT code, 11 runs (99 to 116 atoms): 168 to 2,735 s each on 16 vCPUs (AMD EPYC, Intel Xeon).", "r²SCAN+rVV10 force constants by finite differences in the DFT code, 2 runs (2 to 17 atoms): 27 to 810 s each on 8 vCPUs (AMD EPYC)."]}